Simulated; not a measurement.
{"formula": "VCr2Pd8", "space_group": "C2/m", "property": "magnetic ground state among collinear orders", "method": {"name": "r²SCAN", "program": "dft", "known_error": "On metals of V to Ni other than oxides and halides in our tests, it told rightly whether a magnet has a net moment or is an antiferromagnet in 82 of 96, made strong magnets' net moments 14% too large on average, and gave moments to 13 of 22 that have no magnetic order. Its competing phases and elements may have used any of our builds. Put on one zero, their energies agreed within 0.13 meV per atom in nine of ten, but about one magnetic run in fifty ended in another state."}, "notes": ["The moments are spins alone, and a site's is that within a sphere whose radius is about 0.4 of its atom's shortest bond.", "A label such as Pd3 counts that element's sites, in the structure's order.", "r²SCAN puts the magnetic metals Cr, Fe and Co too low in energy beside many of their compounds, so one that has been made can seem unstable, most of all where that element is among its competing phases.", "Plain r²SCAN's moments in the antiferromagnetic metals that we tested were about right where the measured ones are large, but 1 to 2 μB too high where those are about 2 μB or less. Plain r²SCAN also gives moments, small or large, to many metals that have no magnetic order."], "caution": "Some of these results are doubtful; see the notes after them.", "values": {"magnetic_order": "antiferromagnetic", "kind_of_order_is_decided_in_this_method": true, "net_moment_μB_per_formula_unit": 0.0, "site_moments_μB": {"V": [1.66, -1.66], "Cr": [3.31, -3.31], "Pd3": [0.05, -0.05], "Pd4": [0.09, -0.09]}, "list_of_orders": [{"order": "the ground state's order (spins opposed in half of the Cr–Cr pairs at 2.92 Å, all of the Cr–V pairs at 3.83 Å and all of the Cr–Cr pairs at 5.96 Å)", "energy_meV_per_magnetic_atom": -129}, {"order": "spins opposed in half of the Cr–Cr pairs at 2.92 Å, all of the Cr–V pairs at 3.83 Å and none of the Cr–Cr pairs at 5.96 Å", "energy_meV_per_magnetic_atom": -126}, {"order": "spins opposed in all of the Cr–Cr pairs at 2.92 Å, none of the Cr–V pairs at 3.83 Å and none of the Cr–Cr pairs at 5.96 Å", "energy_meV_per_magnetic_atom": -123}, {"order": "Cr opposed to V (spins opposed in none of the Cr–Cr pairs at 2.92 Å, all of the Cr–V pairs at 3.83 Å and none of the Cr–Cr pairs at 5.96 Å)", "energy_meV_per_magnetic_atom": -43}, {"order": "parallel spins", "energy_meV_per_magnetic_atom": 0}]}, "structure": {"cell": {"a": 13.867, "b": 3.93, "c": 6.178, "beta": 106.36}, "sites": [["V", "2a", 0, 0, 0], ["Cr", "4i", 0.2753, 0, 0.356], ["Pd", "4i", 0.095, 0, 0.4499], ["Pd", "4i", 0.1794, 0, 0.9148], ["Pd", "4i", 0.3619, 0, 0.8143], ["Pd", "4i", 0.4557, 0, 0.2698]], "relaxed_in": "r²SCAN", "starting_structure": "a calculated one from the Alexandria database"}, "ground_state": {"method": "r²SCAN", "program": "dft", "energy_above_hull_meV_per_atom": 17}, "notes_on_the_results": {"notes": ["By their coarse meshes of k-points, the list's energies can be several meV off.", "Spins are opposed in half of the Cr–Cr pairs at 2.87 Å and in all of the Cr–V pairs at 3.83 Å. The spins form alternating (110) layers, 1.0 to 1.7 Å apart.", "This is the lowest state found from 13 collinear starts. The list's distances and energies, per V or Cr atom, are from rougher runs with fewer k-points, on the structure relaxed from parallel spins. With the two compared states relaxed and with the full k-points, this state lies 134 meV per V or Cr atom below parallel spins. The list leaves out further states, from −118 up.", "By our own fit to the orders' energies, the Cr–Cr pairs at 2.92 Å favour opposed spins, yet this order has half of them parallel. So a non-collinear order, which this search leaves out, may be lower.", "In its magnetic order, a distortion shifts atoms by up to 0.02 Å, which is averaged out in the structure that is given."]}}